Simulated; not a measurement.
{"formula": "Sr2YAu4Ga3", "space_group": "P-4m2", "property": "plasma frequency and Fermi velocity", "method": {"name": "r²SCAN", "program": "The DFT code and BoltzTraP2 26.3.1", "known_error": "In our tests on 28 metals, its plasma frequencies missed the measured ones by 13% in the median and were mostly too high, most of all in the magnets Fe and FeSn, at 1.7 and 2.6 times the measured."}, "notes": ["BoltzTraP2 interpolated the bands from 234 irreducible k-points. The sums over the Fermi surface are at 300 K, without spin–orbit coupling. The plasma frequency is Drude's, unscreened. All electrons are taken to have one mean free path λ, which isn't calculated. Correlations that make electrons heavier are left out."], "values": {"plasma_frequency_eV": 3.84, "rms_fermi_velocity_1e5_m_per_s": 5.49, "resistivity_times_mean_free_path_1e-16_ohm_m2": 19.0, "lowest_plasma_frequency_eV": 2.85, "highest_plasma_frequency_eV": 4.25, "resistivity_times_mean_free_path_along_best_axis_1e-16_ohm_m2": 15.5, "resistivity_times_mean_free_path_along_worst_axis_1e-16_ohm_m2": 34.6}, "structure": {"cell": {"a": 4.529, "c": 11.249}, "sites": [["Sr", "2g", 0, 0.5, 0.274], ["Y", "1a", 0, 0, 0], ["Au", "1c", 0.5, 0.5, 0.5], ["Au", "1d", 0, 0, 0.5], ["Au", "2g", 0, 0.5, 0.8426], ["Ga", "1b", 0.5, 0.5, 0], ["Ga", "2g", 0, 0.5, 0.6165]], "relaxed_in": "r²SCAN", "starting_structure": "a calculated one from the Alexandria database"}, "ground_state": {"method": "r²SCAN", "program": "dft", "energy_above_hull_meV_per_atom": 92, "magnetic_order": "none"}, "notes_on_the_results": {"notes": ["The plasma frequency is 4.25 eV in the ab plane and 2.85 along c, with a root mean square of 3.84. On their own k-mesh, these sums have 0.43 states per eV and atom at the Fermi level.", "The resistivity times λ is 15.5 × 10⁻¹⁶ Ω m² in the ab plane and 34.6 along c, with a harmonic mean of 19.0."]}, "run_times": {"this_property": ["r²SCAN single point with band energies (10 atoms, 196 k-points, bands at 42 k-points): 52 s on 4 vCPUs (Intel Xeon).", "r²SCAN single point with band energies, 4 runs (10 atoms, 196 k-points): from 11 s (bands at 105 k-points) to 42 s (bands at 320 k-points) on 16 vCPUs, summing to 1.8 min.", "BoltzTraP2, band interpolation and Boltzmann transport, 3 runs (10 atoms, 6 bands): from 4 s (42 irreducible k-points) to 5 s (234 irreducible k-points) on 4 vCPUs (Intel Xeon), summing to 13 s.", "Together these used 34 vCPU-minutes."]}}